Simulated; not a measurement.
{"formula": "BaO", "space_group": "Fm-3m", "property": "the elastic constants, and the bulk, shear and Young's moduli", "method": {"name": "small strains, starting from the crystal as relaxed in vdW-DF3-opt2", "program": "VASP 6.6.1", "run_in": "vdW-DF3-opt2", "as_run": ["VASP strained the relaxed crystal, in vdW-DF3-opt2."], "in_general": "The cell is strained slightly along each independent direction, its atoms are relaxed, and the elastic constants are read from the stresses, in the ground state's own method and magnetic order. The moduli are Hill's means for a dense polycrystal at 0 K. They say how a perfect crystal gives at first, and nothing of when it yields or breaks. Our DFT code, VASP or ABINIT gives the forces and stresses, and our own scripts fit the constants to them. Outside our DFT code they also relax the atoms, and they correct VASP's stress for its cutoff."}, "notes": ["VASP strained the relaxed crystal, in vdW-DF3-opt2."], "values": {"bulk_modulus_in_GPa": 76, "shear_modulus_in_GPa": 38, "Young's_modulus_in_GPa": 98}, "structure": {"cell": {"a": 5.519}, "sites": [["Ba", "4a", 0, 0, 0], ["O", "4b", 0.5, 0.5, 0.5]], "relaxed_in": "vdW-DF3-opt2", "starting_structure": "a measured one from the Crystallography Open Database"}, "notes_on_the_results": {"notes": ["Elastic constants in GPa (atoms relaxed under strains of about 1%): C₁₁ = 136, C₁₂ = 46.2, C₄₄ = 34.1.", "A polycrystal, by Hill's mean: bulk modulus 76.2 GPa, shear modulus 38.1 GPa, Young's modulus 98.0 GPa, Poisson's ratio 0.29."]}, "run_times": {"this_calculation": ["The learned potential PET-OMat, finite-difference Hessian to precondition DFT's relaxation, 2 runs (2 atoms): 1 s each on 4 vCPUs (AMD EPYC).", "VASP, vdW-DF3-opt2 relaxation in a fixed cell for the elastic constants, 2 runs (2 atoms, 432 k-points, 1 step): 19 to 24 s each on 16 vCPUs (AMD EPYC).", "Together these used 12 vCPU-minutes."]}}